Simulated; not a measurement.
{"formula": "InGa3Sb4", "space_group": "P-43m", "property": "thermal expansion", "method": {"name": "the quasi-harmonic approximation to first order (Grüneisen's relation), by finite displacements in r²SCAN+rVV10", "program": "The DFT code for the forces and stresses, with our own scripts for the phonons and their sums", "known_error": "In our test of r²SCAN on 31 insulators without moments, mostly simple and all bonded in three dimensions, the mean coefficient near 300 K was typically 9% from the measured one, and nine in ten were within 20%."}, "notes": ["The phonons are frozen waves at 5 special wavevectors, in supercells of up to 32 atoms, with the crystal pulled and pushed by up to 0.8%.", "The modes and the stiffness are kept as at 0 K, so above 300 K a real crystal's coefficient usually rises further than these do.", "The full quasi-harmonic approximation, which lets the crystal soften as it swells and here, as a simplification, takes each frequency as a straight line in the strain, is no surer than the first order.", "The listed modes are at the volume of 0 K, and their Grüneisen parameters are for pressure from all sides. A single mode's is less sure than a group's, above all at a low frequency.", "Left out are defects, melting and other changes of phase, and any anharmonicity beyond the modes' shift with strain.", "A mean coefficient is over the directions, and at one temperature unless a range is named. The bulk moduli are Reuss's bound. Those at 0 and 300 K are the static lattice's at those temperatures' volumes, so they have only the softening that comes from swelling. The modes are grouped by frequency, and their Grüneisen parameters are weighted by heat capacity. Those, the thermal pressures and any compliances are at the volume of 0 K with zero-point motion, and the mean coefficient is the thermal pressure over three times the modulus there.", "Wavevectors q are in the reciprocal axes of the conventional cell.", "The values leave out spin–orbit coupling.", "The remaining notes are on the crystal's structure and ground state.", "With spin–orbit coupling a gap in r²SCAN+rVV10 is usually too narrow, so it needn't be nearer the real one than the gap without."], "caution": "The crystal's structure or ground state is in some doubt; see the notes after the results.", "structure": {"cell": {"a": 6.211}, "sites": [["In", "1a", 0, 0, 0], ["Ga", "3c", 0, 0.5, 0.5], ["Sb", "4e", 0.2583, 0.2583, 0.2583]], "relaxed_in": "r²SCAN+rVV10", "starting_structure": "an ordered model of a disordered alloy, made by putting other elements into a structure from the Materials Project or the Crystallography Open Database and relaxing it with the learned potential PET-OMat"}, "values": {"mean_linear_expansion_at_300_K_1e-6_per_K": 6.5, "mean_linear_expansion_by_temperature_1e-6_per_K": {"100 K": 3.6, "200 K": 5.9, "300 K": 6.5, "400 K": 6.7, "500 K": 6.8, "700 K": 6.9, "1000 K": 7.0, "1300 K": 7.0}, "mean_linear_expansion_from_300_to_1000_K_1e-6_per_K": 6.9, "fully_quasi_harmonic_expansion_at_300_K_1e-6_per_K": 6.7, "mean_gruneisen_parameter_at_300_K": 0.77, "mean_frequency_by_third_of_the_modes_cm-1": {"lowest": 56, "middle": 153, "highest": 206}, "gruneisen_parameter_by_third_of_the_modes": {"lowest": -0.3, "middle": 1.2, "highest": 1.5}, "part_of_mean_expansion_by_third_of_the_modes_1e-6_per_K": {"lowest": -1.0, "middle": 3.3, "highest": 4.1}, "thermal_pressure_at_300_K_MPa_per_K": 1.0, "zero_point_swelling_percent_of_volume": 0.31, "volume_at_300_K_Å3_per_atom": 30.15, "density_at_300_K_g_per_cm3": 5.58, "static_bulk_modulus_GPa": 53, "bulk_modulus_at_0_K_GPa": 52, "bulk_modulus_at_300_K_GPa": 51, "heat_capacity_at_constant_pressure_at_300_K_J_per_K_mol_atoms": 24.0, "specific_heat_at_300_K_J_per_g_K": 0.237, "calculated_wavevectors": [{"at": "q = (1/4, 0, 0)", "percent_of_zone": 12.5, "modes_as_cm-1_and_gruneisen_parameter": [[31, 0.1], [31, 0.1], [50, 1.3], [51, -1.4], [51, -1.4], [58, -0.7], [65, -0.8], [65, -0.8], [65, -0.8], [136, 1.3], [144, 1.4], [150, 1.2], [176, 1.19], [176, 1.19], [193, 1.26], [196, 1.65], [196, 1.65], [200, 1.72], [201, 1.56], [201, 1.56], [210, 1.38], [210, 1.49], [210, 1.49], [222, 1.23]]}, {"at": "q = (1/4, 1/4, 0)", "percent_of_zone": 25.0, "modes_as_cm-1_and_gruneisen_parameter": [[33, -0.2], [44, 0.2], [52, -1.3], [59, -0.5], [61, -0.3], [62, -0.6], [66, -0.5], [71, 1.0], [78, -0.1], [128, 1.3], [131, 1.3], [144, 1.3], [172, 1.26], [180, 1.32], [189, 1.24], [196, 1.43], [196, 1.66], [199, 1.72], [200, 1.57], [206, 1.46], [207, 1.32], [208, 1.65], [211, 1.56], [218, 1.31]]}, {"at": "q = (1/2, 1/4, 0)", "percent_of_zone": 25.0, "modes_as_cm-1_and_gruneisen_parameter": [[49, -0.2], [50, -0.4], [58, -0.1], [59, -0.2], [62, -0.1], [63, -0.3], [75, 0.0], [79, -0.1], [99, 1.1], [103, 1.2], [129, 1.3], [136, 1.2], [171, 1.36], [171, 1.35], [192, 1.44], [193, 1.23], [197, 1.48], [199, 1.63], [201, 1.6], [204, 1.57], [205, 1.64], [208, 1.54], [213, 1.49], [214, 1.29]]}, {"at": "q = (1/2, 1/4, 1/4)", "percent_of_zone": 25.0, "modes_as_cm-1_and_gruneisen_parameter": [[42, -1.1], [47, -0.8], [51, -0.3], [56, 0.1], [57, -0.6], [58, -0.2], [68, 0.0], [73, 0.0], [114, 1.0], [117, 1.1], [130, 1.0], [138, 1.0], [174, 1.47], [175, 1.42], [191, 1.27], [195, 1.47], [196, 1.4], [201, 1.58], [203, 1.58], [204, 1.58], [206, 1.53], [211, 1.6], [211, 1.29], [213, 1.5]]}, {"at": "q = (1/2, 1/2, 1/4)", "percent_of_zone": 12.5, "modes_as_cm-1_and_gruneisen_parameter": [[44, -1.0], [44, -1.0], [47, -1.1], [48, -0.9], [55, -0.2], [58, -0.3], [58, -0.3], [60, -0.1], [129, 0.9], [131, 0.9], [131, 0.9], [140, 1.0], [179, 1.45], [179, 1.45], [185, 1.41], [194, 1.39], [200, 1.58], [200, 1.44], [200, 1.44], [205, 1.53], [209, 1.43], [209, 1.43], [211, 1.61], [214, 1.53]]}]}, "ground_state": {"method": "r²SCAN+rVV10", "program": "dft", "energy_above_hull_meV_per_atom": 14, "magnetic_order": "none"}, "notes_on_the_results": {"notes": ["As a check, a set that samples the zone more coarsely (2 special wavevectors, in supercells of up to 32 atoms) gives a mean coefficient of 6.5 × 10⁻⁶/K and a mean Grüneisen parameter of 0.77. Both sets were chosen by the learned potentials PET-OMAD and PET-MAD, which give 5.9 and 6.6 × 10⁻⁶/K for the mean coefficient, on structures that the potentials relaxed and DFT didn't.", "In the coarser set of wavevectors, the Grüneisen parameters of the groups of modes differ by up to 0.02, and their mean frequencies by up to 1%.", "Modes with a negative Grüneisen parameter cancel 16% of what the rest adds to the mean coefficient. In the coarser set that share is 16%.", "In DFT the crystal has no imaginary mode at the wavevectors that were calculated for these numbers, near the volume that zero-point motion gives it. The electrons are smeared by 0.25 eV, which can hide an instability that comes from states near the Fermi level. The crystal is stable throughout the zone in the learned potentials PET-OMAD, PET-MAD and PET-OMat, on structures that the potentials relaxed and DFT didn't.", "A separate calculation of its harmonic spectrum, by frozen waves, found no imaginary mode at its own wavevectors.", "The remaining notes are on the crystal's structure and ground state.", "In r²SCAN+rVV10, a gap as narrow as this crystal's is often half the real one, or less."]}, "run_times": {"this_property": ["The learned potential PET-OMAD, relaxation, and quasi-harmonic phonons in supercells (8-atom unit cell): 49 s on 4 vCPUs (Intel Xeon).", "The learned potential PET-MAD, relaxation, and quasi-harmonic phonons in supercells (8-atom unit cell): 67 s on 4 vCPUs (AMD EPYC).", "The learned potential PET-OMat, relaxation, and quasi-harmonic phonons in supercells (8-atom unit cell): 45 s on 4 vCPUs (AMD EPYC).", "r²SCAN+rVV10 single point, 8 runs (8 atoms, 500 k-points): 21 to 27 s each on 4 vCPUs (AMD EPYC), summing to 3.1 min.", "r²SCAN+rVV10 single point, 56 runs (32 atoms): from 37 s (32 k-points) to 81 s (48 k-points) on 16 vCPUs (AMD EPYC), summing to 49 min.", "Together these used 14 vCPU-hours."]}}